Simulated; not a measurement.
{"formula": "Na3IrH6", "space_group": "Pnma", "property": "relaxed structure and formation energy", "method": {"name": "r²SCAN", "program": "dft", "known_error": "On compounds other than oxides and halides in our tests, it missed measured formation enthalpies by 0.06 eV per atom and volumes by 1.6% on average. Its competing phases and elements may have used any of our builds. Put on one zero, their energies agreed within 0.13 meV per atom in nine of ten, but about one magnetic run in fifty ended in another state."}, "notes": ["A learned potential took the relaxation's first steps, and DFT finished it. No distortion of lower symmetry was looked for, except any that an order of spins or orbitals brings, so the crystal may be unstable against one.", "The values with spin–orbit coupling rest on a further run, with no atom moved. All the others leave it out.", "The hull is built from a list of measured and predicted phases of these elements, in the same method. Most of those were relaxed by a learned potential and then loosely by DFT, which in a few left the potential's cell as it was.", "In our tests the cohesive energies of 22 transition metals missed by 0.4 eV per atom on average, and a compound carries its elements' errors in proportion.", "The formation energy leaves out zero-point energy, which matters with so much hydrogen.", "A label such as Na1 counts that element's sites, in the structure's order.", "The formation energy is relative to bcc Na, fcc Ir and H₂ molecules.", "Our list of phases has no other structure of this formula, so none was compared.", "The gap in r²SCAN is typically 20 to 30% too narrow, by our tests.", "With spin–orbit coupling a gap in r²SCAN is usually too narrow, so it needn't be nearer the real one than the gap without."], "values": {"formation_energy_eV_per_atom": -0.468, "energy_above_hull_meV_per_atom": 0, "cohesive_energy_eV_per_atom": 2.9, "band_gap_eV": 3.68, "gap_is_direct": true, "least_direct_gap_eV": 3.68, "density_g_per_cm3": 3.85, "volume_Å3_per_atom": 11.52, "magnetic_order": "none", "formation_energy_with_spin_orbit_eV_per_atom": -0.466, "band_gap_with_spin_orbit_eV": 3.34, "least_direct_gap_with_spin_orbit_eV": 3.34, "dimensions_of_bonding": 3, "is_polar": false, "nearest_neighbours_Å": {"Ir–H": 1.66, "Na–H": 2.13}, "neighbours": {"Na1": "8 H at 2.38 to 2.75 Å", "Na2": "7 H at 2.13 to 2.62 Å", "Na3": "10 H at 2.21 to 2.62 Å", "Ir": "6 H (1 at 1.66, 3 at 1.67 and 2 at 1.68 Å) [IrH₆ octahedron]", "H1": "1 Ir at 1.66 Å and 4 Na (1 at 2.13, 1 at 2.25 and 2 at 2.61 Å)", "H2": "1 Ir at 1.67 Å and 5 Na at 2.21 to 2.75 Å", "H3 and H4": "1 Ir at 1.67 to 1.68 Å and 4 Na at 2.31 to 2.62 Å"}, "shortest_distances_of_other_pairs_Å": {"Na–Ir": 3.01, "Na–Na": 3.16}, "lowest_mixture_of_other_formulas": [{"formula": "Na2IrH7", "space_group": "Cmcm", "share_of_atoms": 0.6, "formation_energy_eV_per_atom": -0.366, "structure_is_from": "our own calculations"}, {"formula": "NaH", "space_group": "Fm-3m", "share_of_atoms": 0.36, "formation_energy_eV_per_atom": -0.288, "structure_is_from": "the Materials Project"}, {"formula": "Ir", "share_of_atoms": 0.04}], "energy_above_that_mixture_meV_per_atom": -145}, "structure": {"cell": {"a": 9.28, "b": 5.207, "c": 9.539}, "sites": [["Na", "4c", 0.0447, 0.25, 0.1279], ["Na", "4c", 0.2209, 0.25, 0.7489], ["Na", "4c", 0.3965, 0.25, 0.033], ["Ir", "4c", 0.2212, 0.25, 0.4004], ["H", "4c", 0.1245, 0.25, 0.5463], ["H", "4c", 0.3131, 0.25, 0.2504], ["H", "8d", 0.1084, 0.0293, 0.3373], ["H", "8d", 0.1693, 0.5219, 0.965]], "relaxed_in": "r²SCAN", "before_relaxation": {"source": "a calculated one from the Materials Project", "space_group": "Pnma", "cell": {"a": 9.281, "b": 5.198, "c": 9.511}, "sites": [["Na", "4c", 0.046, 0.25, 0.1279], ["Na", "4c", 0.2196, 0.25, 0.7504], ["Na", "4c", 0.3969, 0.25, 0.0347], ["Ir", "4c", 0.2221, 0.25, 0.4023], ["H", "4c", 0.1229, 0.25, 0.5476], ["H", "4c", 0.316, 0.25, 0.2524], ["H", "8d", 0.1097, 0.0283, 0.3377], ["H", "8d", 0.1688, 0.5215, 0.9685]]}}, "notes_on_the_results": {"notes": ["Through its 8 H, Na1 shares faces with 2 Na and 2 Ir, edges with 7 Na, and corners with 6 Na and 2 Ir. Through its 7 H, Na2 shares faces with 1 Na and 2 Ir, edges with 7 Na, and corners with 5 Na and 1 Ir. Through its 10 H, Na3 shares faces with 5 Na and 3 Ir, edges with 2 Na, and corners with 9 Na and 1 Ir. Through its 6 H, Ir shares faces with 7 Na, and corners with 4 Na.", "The relaxed crystal is itself among the listed phases, one from the Materials Project, and the Materials Project or the COD lists a sample in its space group.", "No moments survive from a start with parallel spins.", "The band gap is direct, at a point near k = (0.04, 0.44, 0.04). Here k is in the reciprocal axes of the conventional cell."]}, "run_times": {"relaxation_and_ground_state": ["The learned potential PET-MAD, first guess at the structure, which DFT may not use (40 atoms): 13 s on 4 vCPUs (Intel Xeon).", "r²SCAN single point, 2 runs (40 atoms): 9 s (24 k-points, spin-polarised) and 13 s (90 k-points) on 16 vCPUs (AMD EPYC).", "r²SCAN single point (40 atoms, 16 k-points): 13 s on 4 vCPUs (AMD EPYC).", "r²SCAN relaxation (40 atoms, 24 k-points, 5 steps): 11 s on 16 vCPUs (AMD EPYC).", "r²SCAN single point with band energies, 2 runs (40 atoms, 24 k-points): 8 s (bands at 22 k-points) and 13 s (bands at 36 k-points) on 16 vCPUs (AMD EPYC).", "r²SCAN+SOC single point with band energies, 2 runs (40 atoms, 16 k-points): 21 s (bands at 14 k-points) and 26 s (with a search for the band edges over many further k-points) on 16 vCPUs (AMD EPYC).", "Together these used 29 vCPU-minutes."]}}